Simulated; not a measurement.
{"formula": "GeAs2Te4", "space_group": "R-3m", "property": "core-level shift in X-ray photoemission", "of": {"line": "As 3d", "reference": "arsenic, in space group 166"}, "method": {"name": "r²SCAN without spin–orbit coupling, with a core electron taken out of one atom in a supercell of 112 atoms, and the valence electrons relaxed (ΔSCF). Our own script subtracts the reference crystal's result", "program": "VASP 6.6.1, with our DFT code and pydefect 0.10.1 for a charged supercell's images", "known_error": "In our tests on 31 lines of mostly covalent crystals with a gap and no oxygen or halogen, it missed the measured shifts by 0.3 eV on average, usually too high, and by about 0.9 in diamond, AlN and ZnS, while in ionic oxides most shifts were about 1 eV too high."}, "notes": ["The hole leaves the supercell charged. The screening part includes a correction of +0.03 eV for its periodic images, with the electrons' permittivity of 46.1 to 75.2 that our DFT code gives in r²SCAN.", "Counted from the valence band's top, as the known error's measurements of such crystals are too, a shift tells as much of that top as of the atom's charge. Counted from the Fermi level, as most spectra are, the line would lie higher by up to that top's real distance from the conduction band. The top is r²SCAN's, whose error differs between kinds of state, so a small shift between two crystals with unlike tops may be the functional's.", "If the valence band's top is mainly of the p states of Te, spin–orbit coupling would raise it, and the shift with it, by tenths of an eV.", "A positive shift is a higher binding energy than the reference's. The initial-state part is from the level's depth in the ground state, and the screening part is positive where the hole is screened less well than in the reference. Satellites, vibrations and surfaces are left out.", "The level's depth is from the crystal's own cell, and the screening part from two runs of the supercell with the same settings, with the hole and without. There the hole's atom is a species of its own, and the others may have softer PAW files.", "The reference was calculated at its measured structure.", "The remaining notes are on the crystal's structure and ground state.", "The ground state's two gaps alone don't show whether spin–orbit coupling has inverted the bands.", "With spin–orbit coupling a gap in r²SCAN+rVV10 is usually too narrow, unless the bands are inverted, so it needn't be nearer the real one than the gap without."], "caution": "Some of these results are doubtful; see the notes after them.", "structure": {"cell": {"a": 4.094, "c": 39.769}, "sites": [["Ge", "3a", 0, 0, 0], ["As", "6c", 0, 0, 0.4237], ["Te", "6c", 0, 0, 0.1295], ["Te", "6c", 0, 0, 0.2896]], "relaxed_in": "r²SCAN+rVV10", "starting_structure": "a calculated one from the Materials Project"}, "values": {"binding_energy_from_the_valence_band_top_eV": 41.74, "binding_energy_shift_eV": 0.04, "initial_state_part_eV": 0.25, "screening_part_eV": -0.21, "counted_from": "the valence band's top", "reference_counted_from": "the Fermi level"}, "ground_state": {"method": "r²SCAN+rVV10", "program": "our DFT code", "energy_above_hull_meV_per_atom": 22, "magnetic_order": "none"}, "notes_on_the_results": {"notes": ["In the supercell of the reference, arsenic, the hole raises the Fermi level by 0.2 eV, so these energies may all be too low by up to that much.", "The remaining notes are on the crystal's structure and ground state.", "In r²SCAN+rVV10, a gap as narrow as this crystal's is often half the real one, or less."]}, "run_times": {"this_property": ["Our DFT code, r²SCAN DFPT permittivity and Born charges with their ground state (7 atoms, 196 k-points, 1,323-point k-mesh for the density and further k-points of its own for the field's response): 3.5 min on 16 vCPUs (AMD EPYC).", "pydefect, image-charge correction: 1 s on 4 vCPUs (AMD EPYC).", "Its runs, timed or not, include those on its reference."]}}